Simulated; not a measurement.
{"formula": "Cs2AgBiBr6", "space_group": "Fm-3m", "property": "orbital make-up of the electronic states", "method": {"name": "r²SCAN+rVV10, with Löwdin's projections of the states", "program": "our DFT code", "known_error": "In our tests on 61 crystals, our DFT code and VASP agreed within 0.05 eV on a centre and 1 point on a share nine times in ten, but another choice of orbitals often changes a share by 10 to 60% of itself, and typically moves a centre by 0.1 eV, or by 0.3 for an early metal's d and 0.7 for a metal's p."}, "notes": ["Our DFT code projects the states on free atoms' orbitals, made orthogonal by Löwdin's method, and our own script averages over energy, so counts and shares are approximate.", "A shell's centre is the mean energy of the middle 80% of its filled states, over all its element's atoms, and its marks are the means around their 10% and 90% points. Its count includes its share of the bonds, so a formally empty shell has one too.", "Energies are from the valence-band top, and states are counted down to −12 eV, or −17 for Cs 5p, Bi 6s, Bi 6p and Br 4p. A shell may have gaps between its marks, so its centre is a mean and needn't be a level. Weight in a distant band can pull a mark far out, and the centre too.", "The shares of the highest filled and the lowest empty state are means over any states that are degenerate with them. Those within 0.3 eV can differ, since a flatter band nearby can outweigh that state.", "The rest of the states lies in shells that aren't named, such as most elements' outer s, or in no orbital, as between the atoms. At the lowest empty state it is so large that the named shells are a poor description. Most metals' empty p shells aren't projected on, so their neighbours' counts and shares take in part of that weight.", "The empty d shell of Cs isn't projected on, so the other atoms' shares take in part of that weight.", "These states are calculated without spin–orbit coupling, which would split Bi 6p, Br 4p and Cs 5p.", "The remaining notes are on the crystal's structure and ground state.", "r²SCAN+rVV10 puts Cu's and Ag's filled d levels too high, so such a compound's gap is typically 1 to 2 eV too narrow, and can close.", "With spin–orbit coupling a gap in r²SCAN+rVV10 is usually too narrow, so it needn't be nearer the real one than the gap without."], "structure": {"cell": {"a": 11.236}, "sites": [["Cs", "8c", 0.25, 0.25, 0.25], ["Ag", "4a", 0, 0, 0], ["Bi", "4b", 0.5, 0.5, 0.5], ["Br", "24e", 0.2472, 0, 0]], "relaxed_in": "r²SCAN+rVV10", "starting_structure": "a calculated one from the Materials Project"}, "values": {"filled_shells": {"Cs 5p": {"electrons_per_atom": 6.0, "centre_eV": -7.85, "lower_mark_eV": -7.9, "upper_mark_eV": -7.8}, "Ag 4d": {"electrons_per_atom": 9.9, "centre_eV": -2.87, "lower_mark_eV": -4.1, "upper_mark_eV": -1.3}, "Bi 6s": {"electrons_per_atom": 2.0, "centre_eV": -10.22, "lower_mark_eV": -13.8, "upper_mark_eV": -3.2}, "Bi 6p": {"electrons_per_atom": 2.1, "centre_eV": null, "lower_mark_eV": null, "upper_mark_eV": -1.8}, "Br 4p": {"electrons_per_atom": 5.5, "centre_eV": -2.41, "lower_mark_eV": -4.3, "upper_mark_eV": -1.4}}, "shares_within_0.3_eV_of_the_valence_band_top_percent": {"Br 4p": 64, "Ag 4d": 25, "Bi 6s": 9, "Bi 6p": 1, "the rest": 2}, "shares_within_0.3_eV_of_the_conduction_band_bottom_percent": {"Bi 6p": 53, "Br 4p": 10, "the rest": 37}, "shares_of_the_highest_filled_state_percent": {"Br 4p": 64, "Ag 4d": 25, "Bi 6s": 9, "the rest": 1}, "shares_of_the_lowest_empty_state_percent": {"Bi 6p": 54, "Br 4p": 6, "the rest": 40}}, "ground_state": {"method": "r²SCAN+rVV10", "program": "our DFT code", "energy_above_hull_meV_per_atom": 0, "magnetic_order": "none"}, "notes_on_the_results": {"notes": ["Part of Bi 6p lies far down, among the s bands, which pull its lower mark down to −13.9 eV, and can pull its centre too, which comes out at −5.01 eV, so neither is given as a value.", "The highest energy at which Cs 5p holds most of the states is −7.78 eV, and the next band begins 2.65 eV above that."]}, "run_times": {"this_property": ["Our DFT code, r²SCAN+rVV10 single point with density of states (10 atoms, 4×4×4 k-mesh, 9×9×9 k-mesh for the density of states): 9 s on 16 vCPUs (AMD EPYC)."]}}